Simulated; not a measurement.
{"material": "amorphous Sc₀.₉Ca₀.₁O₁.₄₅ on 4H-SiC", "family": "amorphous insulators on GaN and silicon carbide", "design": {"channel": "4H-SiC", "host": "Sc", "guest": "Ca", "share": 0.1, "nitrogen": 0}, "what": "one periodic stack of partly crystallised Sc₀.₉Ca₀.₁O₁.₄₅ and 4H-SiC(0001), with two interfaces", "formula": "Ca4Sc36C120H24O70Si120", "method": "Quenched from the melt with the learned potential PET-MAD, and partly relaxed in r²SCAN with the channel's inner planes held. The barriers use this stack's line-up, HSE06 edges for the channel, and dielectric-dependent PBE0 edges for the vibrating glass. The channel is two mirrored halves, whose backs are capped with hydrogen and face each other across a gap.", "check_against_measurements": {"summary": "Barriers for holes were compared with 18 photoemission values from three groups, mostly of simple oxides on GaN. A change of insulator within one group's values was 0.63 eV off, against 1.03 eV for predicting no change, but among the metal oxides alone it was hardly better than predicting no change. Barriers for electrons failed the same check (1.6 eV off, no better than no change), and oxynitrides, the interface's own dipole and the other properties are unchecked.", "properties": {"barrier for holes": {"bar": "missed, with an error in a change of 0.63 eV, where 0.5 was allowed and predicting no change gives 1.03", "least_change_taken_as_resolved": "0.65 eV"}}, "failed": {"barrier for electrons": "an error in a change of 1.63 eV, against a bar of 0.50 and 1.60 for predicting no change"}}, "known_limit": "Against 12 measured cases on GaN and SiC, ten of this method's conduction edges were within about 0.8 eV, as often high as low. MgO's was about 3 eV too low, and that of an oxide of Al and Ti 1.5 eV too high. So a change in the barrier for electrons between insulators was no better than predicting none.", "caveats": ["By our own rule, a cell is partly crystallised if its cations' strongest Bragg peak is over half a perfect crystal's. Glassy ones have 0.15 to 0.4 of it, and some lie between.", "The hybrid's gaps of these glasses can miss those of real films by about 2 eV either way. Silica's is 9.9 eV against a measured 8.9 (Afanas'ev and Stesmans, 2000), and MgO's barriers on GaN are 2.3 eV for holes and 0.1 for electrons, against a measured 1.2 and 2.8 (Supardan and colleagues, 2019)."], "quench_ps": 13.8, "partly_crystallised": true, "strongest_bragg_peak_of_the_cations": 0.577, "barriers_ev": {"electrons": 0.453, "holes": 2.481}, "r2scan_gap_at_one_k_point_ev": 2.416, "largest_force_left_ev_angstrom": 0.073, "structure_from_learned_potential": {"lattice_angstrom": [[9.228, 5.328, 0.0], [-9.228, 5.328, 0.0], [0.0, 0.0, 43.716]], "sites_fractional": [["Si", 0.9993, 0.4979, 0.627], ["Si", 0.1677, 0.8282, 0.6251], ["Si", 0.0007, 0.9978, 0.6265], ["Si", 0.1658, 0.3311, 0.6265], ["Si", 0.3341, 0.664, 0.6261], ["Si", 0.3376, 0.1673, 0.6281], ["Si", 0.5012, 0.497, 0.6276], ["Si", 0.6659, 0.8309, 0.6271], ["Si", 0.501, 0.9979, 0.6277], ["Si", 0.6683, 0.3337, 0.6281], ["Si", 0.8341, 0.6665, 0.6272], ["Si", 0.8344, 0.1642, 0.6274], ["C", 0.1669, 0.6613, 0.6117], ["C", 0.3353, 0.9992, 0.6128], ["C", 0.1685, 0.1654, 0.613], ["C", 0.3343, 0.4977, 0.6126], ["C", 0.4999, 0.8316, 0.6126], ["C", 0.5027, 0.3326, 0.6128], ["C", 0.6663, 0.6652, 0.613], ["C", 0.8332, 0.9981, 0.6127], ["C", 0.6678, 0.1661, 0.6135], ["C", 0.8339, 0.499, 0.6128], ["C", 0.0011, 0.832, 0.6121], ["C", 0.999, 0.3312, 0.6127], ["Si", 0.1666, 0.6654, 0.5689], ["Si", 0.334, 0.0004, 0.5696], ["Si", 0.1672, 0.1664, 0.5696], ["Si", 0.3336, 0.4996, 0.5694], ["Si", 0.5, 0.8332, 0.5694], ["Si", 0.5006, 0.3333, 0.5696], ["Si", 0.6664, 0.6663, 0.5696], ["Si", 0.8331, 0.9998, 0.5694], ["Si", 0.6668, 0.1669, 0.5698], ["Si", 0.8332, 0.4996, 0.5696], ["Si", 0.9998, 0.833, 0.5692], ["Si", 0.9996, 0.3329, 0.5694], ["C", 0.1667, 0.5, 0.555], ["C", 0.3333, 0.8333, 0.555], ["C", 0.1667, 1.0, 0.555], ["C", 0.3333, 0.3333, 0.555], ["C", 0.5, 0.6667, 0.555], ["C", 0.5, 0.1667, 0.555], ["C", 0.6667, 0.5, 0.555], ["C", 0.8333, 0.8333, 0.555], ["C", 0.6667, 1.0, 0.555], ["C", 0.8333, 0.3333, 0.555], ["C", 0.0, 0.6667, 0.555], ["C", 0.0, 0.1667, 0.555], ["Si", 0.1667, 0.5, 0.5117], ["Si", 0.3333, 0.8333, 0.5117], ["Si", 0.1667, 1.0, 0.5117], ["Si", 0.3333, 0.3333, 0.5117], ["Si", 0.5, 0.6667, 0.5117], ["Si", 0.5, 0.1667, 0.5117], ["Si", 0.6667, 0.5, 0.5117], ["Si", 0.8333, 0.8333, 0.5117], ["Si", 0.6667, 1.0, 0.5117], ["Si", 0.8333, 0.3333, 0.5117], ["Si", 0.0, 0.6667, 0.5117], ["Si", 0.0, 0.1667, 0.5117], ["C", 0.1667, 0.6667, 0.4972], ["C", 0.3333, 0.0, 0.4972], ["C", 0.1667, 0.1667, 0.4972], ["C", 0.3333, 0.5, 0.4972], ["C", 0.5, 0.8333, 0.4972], ["C", 0.5, 0.3333, 0.4972], ["C", 0.6667, 0.6667, 0.4972], ["C", 0.8333, 0.0, 0.4972], ["C", 0.6667, 0.1667, 0.4972], ["C", 0.8333, 0.5, 0.4972], ["C", 0.0, 0.8333, 0.4972], ["C", 0.0, 0.3333, 0.4972], ["Si", 0.1667, 0.6667, 0.4541], ["Si", 0.3333, 0.0, 0.4541], ["Si", 0.1667, 0.1667, 0.4541], ["Si", 0.3333, 0.5, 0.4541], ["Si", 0.5, 0.8333, 0.4541], ["Si", 0.5, 0.3333, 0.4541], ["Si", 0.6667, 0.6667, 0.4541], ["Si", 0.8333, 0.0, 0.4541], ["Si", 0.6667, 0.1667, 0.4541], ["Si", 0.8333, 0.5, 0.4541], ["Si", 0.0, 0.8333, 0.4541], ["Si", 0.0, 0.3333, 0.4541], ["C", 1.0, 0.5, 0.4398], ["C", 0.1667, 0.8333, 0.4398], ["C", 0.0, 0.0, 0.4398], ["C", 0.1667, 0.3333, 0.4398], ["C", 0.3333, 0.6667, 0.4398], ["C", 0.3333, 0.1667, 0.4398], ["C", 0.5, 0.5, 0.4398], ["C", 0.6667, 0.8333, 0.4398], ["C", 0.5, 1.0, 0.4398], ["C", 0.6667, 0.3333, 0.4398], ["C", 0.8333, 0.6667, 0.4398], ["C", 0.8333, 0.1667, 0.4398], ["Si", 1.0, 0.5, 0.3965], ["Si", 0.1667, 0.8333, 0.3965], ["Si", 0.0, 0.0, 0.3965], ["Si", 0.1667, 0.3333, 0.3965], ["Si", 0.3333, 0.6667, 0.3965], ["Si", 0.3333, 0.1667, 0.3965], ["Si", 0.5, 0.5, 0.3965], ["Si", 0.6667, 0.8333, 0.3965], ["Si", 0.5, 1.0, 0.3965], ["Si", 0.6667, 0.3333, 0.3965], ["Si", 0.8333, 0.6667, 0.3965], ["Si", 0.8333, 0.1667, 0.3965], ["C", 0.1667, 0.6667, 0.3821], ["C", 0.3333, 0.0, 0.3821], ["C", 0.1667, 0.1667, 0.3821], ["C", 0.3333, 0.5, 0.3821], ["C", 0.5, 0.8333, 0.3821], ["C", 0.5, 0.3333, 0.3821], ["C", 0.6667, 0.6667, 0.3821], ["C", 0.8333, 0.0, 0.3821], ["C", 0.6667, 0.1667, 0.3821], ["C", 0.8333, 0.5, 0.3821], ["C", 0.0, 0.8333, 0.3821], ["C", 0.0, 0.3333, 0.3821], ["H", 0.1667, 0.6667, 0.3576], ["H", 0.3333, 0.0, 0.3576], ["H", 0.1667, 0.1667, 0.3576], ["H", 0.3333, 0.5, 0.3576], ["H", 0.5, 0.8333, 0.3576], ["H", 0.5, 0.3333, 0.3576], ["H", 0.6667, 0.6667, 0.3576], ["H", 0.8333, 0.0, 0.3576], ["H", 0.6667, 0.1667, 0.3576], ["H", 0.8333, 0.5, 0.3576], ["H", 0.0, 0.8333, 0.3576], ["H", 0.0, 0.3333, 0.3576], ["Si", 0.0007, 0.5045, 0.9998], ["Si", 0.1662, 0.8371, 0.9991], ["Si", 0.0028, 0.0077, 0.0008], ["Si", 0.1646, 0.338, 0.9985], ["Si", 0.3301, 0.6709, 0.9998], ["Si", 0.3338, 0.1731, 0.9996], ["Si", 0.4985, 0.5023, 0.9996], ["Si", 0.6674, 0.8349, 0.0], ["Si", 0.4968, 0.0044, 0.9988], ["Si", 0.6636, 0.3376, 0.9993], ["Si", 0.8345, 0.671, 0.9973], ["Si", 0.8304, 0.1697, 0.0011], ["C", 0.1651, 0.6708, 0.0146], ["C", 0.3318, 0.0037, 0.0137], ["C", 0.1686, 0.1732, 0.0143], ["C", 0.3324, 0.5042, 0.0137], ["C", 0.5002, 0.8379, 0.0133], ["C", 0.4992, 0.337, 0.0146], ["C", 0.6676, 0.6686, 0.0134], ["C", 0.8325, 0.0026, 0.0147], ["C", 0.6629, 0.1699, 0.0139], ["C", 0.8326, 0.5038, 0.0131], ["C", 0.9994, 0.8364, 0.0134], ["C", 0.9983, 0.3367, 0.0143], ["Si", 0.1661, 0.6672, 0.0576], ["Si", 0.3331, 0.0005, 0.0572], ["Si", 0.1674, 0.1681, 0.0574], ["Si", 0.333, 0.5005, 0.0571], ["Si", 0.5, 0.8343, 0.0572], ["Si", 0.4997, 0.3338, 0.0576], ["Si", 0.6672, 0.667, 0.0571], ["Si", 0.8331, 0.0002, 0.0577], ["Si", 0.6657, 0.1673, 0.0574], ["Si", 0.833, 0.5009, 0.057], ["Si", 0.9998, 0.8334, 0.0571], ["Si", 0.0, 0.3341, 0.0574], ["C", 0.1667, 0.5, 0.0719], ["C", 0.3333, 0.8333, 0.0719], ["C", 0.1667, 1.0, 0.0719], ["C", 0.3333, 0.3333, 0.0719], ["C", 0.5, 0.6667, 0.0719], ["C", 0.5, 0.1667, 0.0719], ["C", 0.6667, 0.5, 0.0719], ["C", 0.8333, 0.8333, 0.0719], ["C", 0.6667, 1.0, 0.0719], ["C", 0.8333, 0.3333, 0.0719], ["C", 0.0, 0.6667, 0.0719], ["C", 0.0, 0.1667, 0.0719], ["Si", 0.1667, 0.5, 0.1152], ["Si", 0.3333, 0.8333, 0.1152], ["Si", 0.1667, 1.0, 0.1152], ["Si", 0.3333, 0.3333, 0.1152], ["Si", 0.5, 0.6667, 0.1152], ["Si", 0.5, 0.1667, 0.1152], ["Si", 0.6667, 0.5, 0.1152], ["Si", 0.8333, 0.8333, 0.1152], ["Si", 0.6667, 1.0, 0.1152], ["Si", 0.8333, 0.3333, 0.1152], ["Si", 0.0, 0.6667, 0.1152], ["Si", 0.0, 0.1667, 0.1152], ["C", 0.1667, 0.6667, 0.1296], ["C", 0.3333, 0.0, 0.1296], ["C", 0.1667, 0.1667, 0.1296], ["C", 0.3333, 0.5, 0.1296], ["C", 0.5, 0.8333, 0.1296], ["C", 0.5, 0.3333, 0.1296], ["C", 0.6667, 0.6667, 0.1296], ["C", 0.8333, 0.0, 0.1296], ["C", 0.6667, 0.1667, 0.1296], ["C", 0.8333, 0.5, 0.1296], ["C", 0.0, 0.8333, 0.1296], ["C", 0.0, 0.3333, 0.1296], ["Si", 0.1667, 0.6667, 0.1728], ["Si", 0.3333, 0.0, 0.1728], ["Si", 0.1667, 0.1667, 0.1728], ["Si", 0.3333, 0.5, 0.1728], ["Si", 0.5, 0.8333, 0.1728], ["Si", 0.5, 0.3333, 0.1728], ["Si", 0.6667, 0.6667, 0.1728], ["Si", 0.8333, 0.0, 0.1728], ["Si", 0.6667, 0.1667, 0.1728], ["Si", 0.8333, 0.5, 0.1728], ["Si", 0.0, 0.8333, 0.1728], ["Si", 0.0, 0.3333, 0.1728], ["C", 1.0, 0.5, 0.1871], ["C", 0.1667, 0.8333, 0.1871], ["C", 0.0, 0.0, 0.1871], ["C", 0.1667, 0.3333, 0.1871], ["C", 0.3333, 0.6667, 0.1871], ["C", 0.3333, 0.1667, 0.1871], ["C", 0.5, 0.5, 0.1871], ["C", 0.6667, 0.8333, 0.1871], ["C", 0.5, 1.0, 0.1871], ["C", 0.6667, 0.3333, 0.1871], ["C", 0.8333, 0.6667, 0.1871], ["C", 0.8333, 0.1667, 0.1871], ["Si", 1.0, 0.5, 0.2304], ["Si", 0.1667, 0.8333, 0.2304], ["Si", 0.0, 0.0, 0.2304], ["Si", 0.1667, 0.3333, 0.2304], ["Si", 0.3333, 0.6667, 0.2304], ["Si", 0.3333, 0.1667, 0.2304], ["Si", 0.5, 0.5, 0.2304], ["Si", 0.6667, 0.8333, 0.2304], ["Si", 0.5, 1.0, 0.2304], ["Si", 0.6667, 0.3333, 0.2304], ["Si", 0.8333, 0.6667, 0.2304], ["Si", 0.8333, 0.1667, 0.2304], ["C", 0.1667, 0.6667, 0.2448], ["C", 0.3333, 0.0, 0.2448], ["C", 0.1667, 0.1667, 0.2448], ["C", 0.3333, 0.5, 0.2448], ["C", 0.5, 0.8333, 0.2448], ["C", 0.5, 0.3333, 0.2448], ["C", 0.6667, 0.6667, 0.2448], ["C", 0.8333, 0.0, 0.2448], ["C", 0.6667, 0.1667, 0.2448], ["C", 0.8333, 0.5, 0.2448], ["C", 0.0, 0.8333, 0.2448], ["C", 0.0, 0.3333, 0.2448], ["H", 0.1667, 0.6667, 0.2693], ["H", 0.3333, 0.0, 0.2693], ["H", 0.1667, 0.1667, 0.2693], ["H", 0.3333, 0.5, 0.2693], ["H", 0.5, 0.8333, 0.2693], ["H", 0.5, 0.3333, 0.2693], ["H", 0.6667, 0.6667, 0.2693], ["H", 0.8333, 0.0, 0.2693], ["H", 0.6667, 0.1667, 0.2693], ["H", 0.8333, 0.5, 0.2693], ["H", 0.0, 0.8333, 0.2693], ["H", 0.0, 0.3333, 0.2693], ["Sc", 0.546, 0.2977, 0.8672], ["Sc", 0.453, 0.7861, 0.805], ["O", 0.6727, 0.3359, 0.6664], ["O", 0.7199, 0.289, 0.8472], ["O", 0.6691, 0.8321, 0.9617], ["O", 0.9663, 0.1386, 0.7226], ["O", 0.1592, 0.3322, 0.7816], ["O", 0.3366, 0.6624, 0.6646], ["Sc", 0.1383, 0.1553, 0.7528], ["O", 0.7059, 0.5084, 0.7324], ["O", 0.2465, 0.2882, 0.8438], ["Sc", 0.4975, 0.3548, 0.9318], ["O", 0.2327, 0.7903, 0.84], ["Sc", 0.8335, 0.5287, 0.694], ["O", 0.2641, 0.8556, 0.9018], ["O", 0.8069, 0.7185, 0.7875], ["Sc", 0.9883, 0.2396, 0.932], ["O", 0.2916, 0.3307, 0.7249], ["O", 0.5731, 0.4555, 0.8332], ["O", 0.169, 0.4973, 0.7154], ["O", 0.5479, 0.8608, 0.903], ["Sc", 0.3786, 0.7954, 0.8735], ["Sc", 0.2418, 0.4454, 0.871], ["Sc", 0.5974, 0.12, 0.8163], ["O", 0.9905, 0.6182, 0.9028], ["O", 0.8468, 0.3434, 0.7148], ["O", 0.4934, 0.0078, 0.9603], ["Sc", 0.8986, 0.9015, 0.8179], ["O", 0.1685, 0.8118, 0.6618], ["O", 0.6635, 0.835, 0.6648], ["Ca", 0.4567, 0.6395, 0.9311], ["O", 0.8411, 0.6771, 0.959], ["O", 0.0845, 0.9464, 0.8401], ["O", 0.3456, 0.1801, 0.9619], ["O", 0.6724, 0.9915, 0.7155], ["O", 0.0122, 0.6783, 0.7183], ["O", 0.8453, 0.0236, 0.9152], ["O", 0.9957, 0.9926, 0.664], ["Sc", 0.8317, 0.4753, 0.9334], ["Sc", 0.906, 0.4334, 0.8699], ["Sc", 0.0049, 0.3125, 0.6964], ["O", 0.3314, 0.8286, 0.7153], ["O", 0.2599, 0.6065, 0.899], ["Sc", 0.6293, 0.6639, 0.7533], ["O", 0.9982, 0.4983, 0.6651], ["Ca", 0.7354, 0.9824, 0.8699], ["O", 0.571, 0.1986, 0.7296], ["O", 0.3456, 0.1703, 0.6651], ["O", 0.882, 0.4891, 0.7864], ["O", 0.9376, 0.6197, 0.843], ["Sc", 0.7504, 0.346, 0.7525], ["Sc", 0.2757, 0.8643, 0.7553], ["O", 0.4906, 0.4867, 0.665], ["Sc", 0.2593, 0.9862, 0.8142], ["Sc", 0.9571, 0.7782, 0.7502], ["O", 0.8823, 0.3314, 0.9095], ["Sc", 0.1672, 0.6709, 0.9326], ["O", 0.0514, 0.9363, 0.9006], ["O", 0.1517, 0.3378, 0.9618], ["O", 0.7491, 0.7878, 0.8502], ["O", 0.4391, 0.1578, 0.8317], ["Sc", 0.2885, 0.5049, 0.7553], ["O", 0.0549, 0.4311, 0.839], ["O", 0.4145, 0.1794, 0.9024], ["Ca", 0.1759, 0.9835, 0.6891], ["O", 0.1391, 0.9668, 0.7384], ["Sc", 0.3663, 0.332, 0.8067], ["O", 0.8316, 0.6629, 0.6641], ["Sc", 0.7775, 0.5531, 0.8138], ["O", 0.936, 0.0938, 0.8419], ["O", 0.6768, 0.4347, 0.9012], ["O", 0.3195, 0.6762, 0.9626], ["Sc", 0.3329, 0.4826, 0.6904], ["O", 0.4229, 0.9627, 0.788], ["Sc", 0.6617, 0.1603, 0.6938], ["O", 0.5127, 0.9964, 0.6652], ["O", 0.9504, 0.0475, 0.7827], ["O", 0.0051, 0.5153, 0.962], ["O", 0.2715, 0.1453, 0.7854], ["O", 0.6214, 0.8347, 0.7779], ["Sc", 0.7771, 0.0149, 0.7571], ["O", 0.4476, 0.4833, 0.8933], ["Sc", 0.5006, 0.8234, 0.6951], ["Sc", 0.6616, 0.9897, 0.9388], ["O", 0.8117, 0.8357, 0.7308], ["O", 0.7749, 0.1809, 0.7842], ["O", 0.8187, 0.1623, 0.9638], ["O", 0.5485, 0.9434, 0.8394], ["O", 0.4086, 0.643, 0.8435], ["Sc", 0.0801, 0.7939, 0.8739], ["O", 0.1603, 0.3368, 0.664], ["O", 0.4714, 0.6439, 0.7219], ["O", 0.2658, 0.6646, 0.7791], ["O", 0.1746, 0.8411, 0.9612], ["O", 0.8391, 0.1627, 0.6657], ["Sc", 0.5663, 0.6089, 0.8586], ["O", 0.6576, 0.3467, 0.9614], ["O", 0.1069, 0.8003, 0.7853], ["O", 0.4594, 0.5157, 0.7791], ["Ca", 0.4876, 0.3241, 0.704], ["Sc", 0.9849, 0.2454, 0.8091], ["Sc", 0.1004, 0.1126, 0.8705], ["O", 0.118, 0.2729, 0.896], ["Sc", 0.0907, 0.6226, 0.8099], ["O", 0.0085, 0.0194, 0.9636], ["Sc", 0.1628, 0.6657, 0.6926], ["Sc", 0.9023, 0.877, 0.9338], ["O", 0.4968, 0.4976, 0.9622], ["Sc", 0.3242, 0.016, 0.9338], ["Sc", 0.8374, 0.9619, 0.6933]]}, "structure_after_r2scan": {"lattice_angstrom": [[9.228, 5.328, 0.0], [-9.228, 5.328, 0.0], [0.0, 0.0, 43.716]], "sites_fractional": [["Si", 0.0007, 0.4973, 0.6272], ["Si", 0.1689, 0.828, 0.6255], ["Si", 0.0038, 0.9972, 0.6267], ["Si", 0.1674, 0.3306, 0.6266], ["Si", 0.336, 0.6635, 0.6261], ["Si", 0.3382, 0.1666, 0.6281], ["Si", 0.5028, 0.4963, 0.6274], ["Si", 0.6684, 0.8304, 0.627], ["Si", 0.502, 0.9969, 0.6277], ["Si", 0.6693, 0.3326, 0.628], ["Si", 0.8349, 0.6653, 0.6275], ["Si", 0.8366, 0.1634, 0.6275], ["C", 0.1683, 0.6613, 0.6121], ["C", 0.3361, 0.9984, 0.613], ["C", 0.1698, 0.1654, 0.6131], ["C", 0.3355, 0.4971, 0.6127], ["C", 0.5016, 0.8311, 0.6128], ["C", 0.5038, 0.3318, 0.6129], ["C", 0.6678, 0.6645, 0.613], ["C", 0.8357, 0.9976, 0.6129], ["C", 0.6693, 0.1651, 0.6138], ["C", 0.835, 0.4982, 0.613], ["C", 0.0021, 0.8308, 0.6124], ["C", 0.0006, 0.3309, 0.6129], ["Si", 0.1667, 0.6653, 0.5691], ["Si", 0.3341, 0.0001, 0.5697], ["Si", 0.1674, 0.1664, 0.5696], ["Si", 0.3337, 0.4995, 0.5694], ["Si", 0.5001, 0.8329, 0.5694], ["Si", 0.5008, 0.3331, 0.5696], ["Si", 0.6667, 0.6661, 0.5696], ["Si", 0.8337, 0.9996, 0.5695], ["Si", 0.6671, 0.1666, 0.5699], ["Si", 0.8334, 0.4995, 0.5696], ["Si", 0.0001, 0.8328, 0.5694], ["Si", 0.9997, 0.3328, 0.5695], ["C", 0.1667, 0.5, 0.555], ["C", 0.3333, 0.8333, 0.555], ["C", 0.1667, 1.0, 0.555], ["C", 0.3333, 0.3333, 0.555], ["C", 0.5, 0.6667, 0.555], ["C", 0.5, 0.1667, 0.555], ["C", 0.6667, 0.5, 0.555], ["C", 0.8333, 0.8333, 0.555], ["C", 0.6667, 1.0, 0.555], ["C", 0.8333, 0.3333, 0.555], ["C", 0.0, 0.6667, 0.555], ["C", 0.0, 0.1667, 0.555], ["Si", 0.1667, 0.5, 0.5117], ["Si", 0.3333, 0.8333, 0.5117], ["Si", 0.1667, 1.0, 0.5117], ["Si", 0.3333, 0.3333, 0.5117], ["Si", 0.5, 0.6667, 0.5117], ["Si", 0.5, 0.1667, 0.5117], ["Si", 0.6667, 0.5, 0.5117], ["Si", 0.8333, 0.8333, 0.5117], ["Si", 0.6667, 1.0, 0.5117], ["Si", 0.8333, 0.3333, 0.5117], ["Si", 0.0, 0.6667, 0.5117], ["Si", 0.0, 0.1667, 0.5117], ["C", 0.1667, 0.6667, 0.4972], ["C", 0.3333, 0.0, 0.4972], ["C", 0.1667, 0.1667, 0.4972], ["C", 0.3333, 0.5, 0.4972], ["C", 0.5, 0.8333, 0.4972], ["C", 0.5, 0.3333, 0.4972], ["C", 0.6667, 0.6667, 0.4972], ["C", 0.8333, 0.0, 0.4972], ["C", 0.6667, 0.1667, 0.4972], ["C", 0.8333, 0.5, 0.4972], ["C", 0.0, 0.8333, 0.4972], ["C", 0.0, 0.3333, 0.4972], ["Si", 0.1667, 0.6667, 0.4541], ["Si", 0.3333, 0.0, 0.4541], ["Si", 0.1667, 0.1667, 0.4541], ["Si", 0.3333, 0.5, 0.4541], ["Si", 0.5, 0.8333, 0.4541], ["Si", 0.5, 0.3333, 0.4541], ["Si", 0.6667, 0.6667, 0.4541], ["Si", 0.8333, 0.0, 0.4541], ["Si", 0.6667, 0.1667, 0.4541], ["Si", 0.8333, 0.5, 0.4541], ["Si", 0.0, 0.8333, 0.4541], ["Si", 0.0, 0.3333, 0.4541], ["C", 1.0, 0.5, 0.4398], ["C", 0.1667, 0.8333, 0.4398], ["C", 0.0, 0.0, 0.4398], ["C", 0.1667, 0.3333, 0.4398], ["C", 0.3333, 0.6667, 0.4398], ["C", 0.3333, 0.1667, 0.4398], ["C", 0.5, 0.5, 0.4398], ["C", 0.6667, 0.8333, 0.4398], ["C", 0.5, 1.0, 0.4398], ["C", 0.6667, 0.3333, 0.4398], ["C", 0.8333, 0.6667, 0.4398], ["C", 0.8333, 0.1667, 0.4398], ["Si", 1.0, 0.5, 0.3965], ["Si", 0.1667, 0.8333, 0.3965], ["Si", 0.0, 0.0, 0.3965], ["Si", 0.1667, 0.3333, 0.3965], ["Si", 0.3333, 0.6667, 0.3965], ["Si", 0.3333, 0.1667, 0.3965], ["Si", 0.5, 0.5, 0.3965], ["Si", 0.6667, 0.8333, 0.3965], ["Si", 0.5, 1.0, 0.3965], ["Si", 0.6667, 0.3333, 0.3965], ["Si", 0.8333, 0.6667, 0.3965], ["Si", 0.8333, 0.1667, 0.3965], ["C", 0.1667, 0.6667, 0.3821], ["C", 0.3333, 0.0, 0.3821], ["C", 0.1667, 0.1667, 0.3821], ["C", 0.3333, 0.5, 0.3821], ["C", 0.5, 0.8333, 0.3821], ["C", 0.5, 0.3333, 0.3821], ["C", 0.6667, 0.6667, 0.3821], ["C", 0.8333, 0.0, 0.3821], ["C", 0.6667, 0.1667, 0.3821], ["C", 0.8333, 0.5, 0.3821], ["C", 0.0, 0.8333, 0.3821], ["C", 0.0, 0.3333, 0.3821], ["H", 0.1667, 0.6667, 0.3576], ["H", 0.3333, 0.0, 0.3576], ["H", 0.1667, 0.1667, 0.3576], ["H", 0.3333, 0.5, 0.3576], ["H", 0.5, 0.8333, 0.3576], ["H", 0.5, 0.3333, 0.3576], ["H", 0.6667, 0.6667, 0.3576], ["H", 0.8333, 0.0, 0.3576], ["H", 0.6667, 0.1667, 0.3576], ["H", 0.8333, 0.5, 0.3576], ["H", 0.0, 0.8333, 0.3576], ["H", 0.0, 0.3333, 0.3576], ["Si", 0.9978, 0.5024, 0.9997], ["Si", 0.164, 0.8342, 0.9996], ["Si", 0.0013, 0.0063, 0.0006], ["Si", 0.163, 0.3362, 0.9987], ["Si", 0.3275, 0.6682, 0.9999], ["Si", 0.3317, 0.1708, 0.9999], ["Si", 0.4969, 0.5008, 0.9998], ["Si", 0.6656, 0.8332, 0.0002], ["Si", 0.4966, 0.0023, 0.0002], ["Si", 0.6621, 0.3363, 0.9991], ["Si", 0.832, 0.669, 0.9976], ["Si", 0.8294, 0.1682, 0.0015], ["C", 0.163, 0.6683, 0.0146], ["C", 0.3304, 0.0018, 0.0139], ["C", 0.1668, 0.1715, 0.0143], ["C", 0.3308, 0.5024, 0.0137], ["C", 0.4984, 0.8351, 0.0136], ["C", 0.4977, 0.3353, 0.0145], ["C", 0.6658, 0.6673, 0.0135], ["C", 0.8313, 0.001, 0.0147], ["C", 0.6626, 0.1693, 0.0142], ["C", 0.8307, 0.5022, 0.0132], ["C", 0.998, 0.8354, 0.0133], ["C", 0.9971, 0.3356, 0.0143], ["Si", 0.1658, 0.6667, 0.0576], ["Si", 0.3327, 0.0002, 0.0574], ["Si", 0.167, 0.1678, 0.0574], ["Si", 0.3326, 0.5001, 0.0571], ["Si", 0.4998, 0.8335, 0.0573], ["Si", 0.4996, 0.3335, 0.0575], ["Si", 0.6669, 0.6667, 0.0571], ["Si", 0.8329, 0.9998, 0.0577], ["Si", 0.6657, 0.1674, 0.0575], ["Si", 0.8327, 0.5005, 0.057], ["Si", 0.9994, 0.8331, 0.057], ["Si", 0.9998, 0.334, 0.0574], ["C", 0.1667, 0.5, 0.0719], ["C", 0.3333, 0.8333, 0.0719], ["C", 0.1667, 1.0, 0.0719], ["C", 0.3333, 0.3333, 0.0719], ["C", 0.5, 0.6667, 0.0719], ["C", 0.5, 0.1667, 0.0719], ["C", 0.6667, 0.5, 0.0719], ["C", 0.8333, 0.8333, 0.0719], ["C", 0.6667, 1.0, 0.0719], ["C", 0.8333, 0.3333, 0.0719], ["C", 0.0, 0.6667, 0.0719], ["C", 0.0, 0.1667, 0.0719], ["Si", 0.1667, 0.5, 0.1152], ["Si", 0.3333, 0.8333, 0.1152], ["Si", 0.1667, 1.0, 0.1152], ["Si", 0.3333, 0.3333, 0.1152], ["Si", 0.5, 0.6667, 0.1152], ["Si", 0.5, 0.1667, 0.1152], ["Si", 0.6667, 0.5, 0.1152], ["Si", 0.8333, 0.8333, 0.1152], ["Si", 0.6667, 1.0, 0.1152], ["Si", 0.8333, 0.3333, 0.1152], ["Si", 0.0, 0.6667, 0.1152], ["Si", 0.0, 0.1667, 0.1152], ["C", 0.1667, 0.6667, 0.1296], ["C", 0.3333, 0.0, 0.1296], ["C", 0.1667, 0.1667, 0.1296], ["C", 0.3333, 0.5, 0.1296], ["C", 0.5, 0.8333, 0.1296], ["C", 0.5, 0.3333, 0.1296], ["C", 0.6667, 0.6667, 0.1296], ["C", 0.8333, 0.0, 0.1296], ["C", 0.6667, 0.1667, 0.1296], ["C", 0.8333, 0.5, 0.1296], ["C", 0.0, 0.8333, 0.1296], ["C", 0.0, 0.3333, 0.1296], ["Si", 0.1667, 0.6667, 0.1728], ["Si", 0.3333, 0.0, 0.1728], ["Si", 0.1667, 0.1667, 0.1728], ["Si", 0.3333, 0.5, 0.1728], ["Si", 0.5, 0.8333, 0.1728], ["Si", 0.5, 0.3333, 0.1728], ["Si", 0.6667, 0.6667, 0.1728], ["Si", 0.8333, 0.0, 0.1728], ["Si", 0.6667, 0.1667, 0.1728], ["Si", 0.8333, 0.5, 0.1728], ["Si", 0.0, 0.8333, 0.1728], ["Si", 0.0, 0.3333, 0.1728], ["C", 1.0, 0.5, 0.1871], ["C", 0.1667, 0.8333, 0.1871], ["C", 0.0, 0.0, 0.1871], ["C", 0.1667, 0.3333, 0.1871], ["C", 0.3333, 0.6667, 0.1871], ["C", 0.3333, 0.1667, 0.1871], ["C", 0.5, 0.5, 0.1871], ["C", 0.6667, 0.8333, 0.1871], ["C", 0.5, 1.0, 0.1871], ["C", 0.6667, 0.3333, 0.1871], ["C", 0.8333, 0.6667, 0.1871], ["C", 0.8333, 0.1667, 0.1871], ["Si", 1.0, 0.5, 0.2304], ["Si", 0.1667, 0.8333, 0.2304], ["Si", 0.0, 0.0, 0.2304], ["Si", 0.1667, 0.3333, 0.2304], ["Si", 0.3333, 0.6667, 0.2304], ["Si", 0.3333, 0.1667, 0.2304], ["Si", 0.5, 0.5, 0.2304], ["Si", 0.6667, 0.8333, 0.2304], ["Si", 0.5, 1.0, 0.2304], ["Si", 0.6667, 0.3333, 0.2304], ["Si", 0.8333, 0.6667, 0.2304], ["Si", 0.8333, 0.1667, 0.2304], ["C", 0.1667, 0.6667, 0.2448], ["C", 0.3333, 0.0, 0.2448], ["C", 0.1667, 0.1667, 0.2448], ["C", 0.3333, 0.5, 0.2448], ["C", 0.5, 0.8333, 0.2448], ["C", 0.5, 0.3333, 0.2448], ["C", 0.6667, 0.6667, 0.2448], ["C", 0.8333, 0.0, 0.2448], ["C", 0.6667, 0.1667, 0.2448], ["C", 0.8333, 0.5, 0.2448], ["C", 0.0, 0.8333, 0.2448], ["C", 0.0, 0.3333, 0.2448], ["H", 0.1667, 0.6667, 0.2693], ["H", 0.3333, 0.0, 0.2693], ["H", 0.1667, 0.1667, 0.2693], ["H", 0.3333, 0.5, 0.2693], ["H", 0.5, 0.8333, 0.2693], ["H", 0.5, 0.3333, 0.2693], ["H", 0.6667, 0.6667, 0.2693], ["H", 0.8333, 0.0, 0.2693], ["H", 0.6667, 0.1667, 0.2693], ["H", 0.8333, 0.5, 0.2693], ["H", 0.0, 0.8333, 0.2693], ["H", 0.0, 0.3333, 0.2693], ["Sc", 0.5539, 0.2477, 0.8678], ["Sc", 0.4913, 0.708, 0.8087], ["O", 0.6754, 0.3336, 0.6664], ["O", 0.7243, 0.2383, 0.8501], ["O", 0.6678, 0.8325, 0.9617], ["O", 0.9746, 0.1404, 0.7231], ["O", 0.173, 0.3398, 0.7841], ["O", 0.3398, 0.6608, 0.6648], ["Sc", 0.1553, 0.1612, 0.7552], ["O", 0.7041, 0.5014, 0.7322], ["O", 0.2396, 0.2556, 0.8472], ["Sc", 0.4889, 0.3484, 0.9321], ["O", 0.212, 0.7663, 0.8421], ["Sc", 0.8369, 0.5256, 0.6938], ["O", 0.2487, 0.8511, 0.9027], ["O", 0.826, 0.7097, 0.7854], ["Sc", 0.9853, 0.2284, 0.9329], ["O", 0.3056, 0.3379, 0.7265], ["O", 0.5726, 0.4056, 0.834], ["O", 0.1756, 0.4974, 0.7163], ["O", 0.5367, 0.8663, 0.9042], ["Sc", 0.3675, 0.8024, 0.8741], ["Sc", 0.2504, 0.4287, 0.8736], ["Sc", 0.5917, 0.0674, 0.8172], ["O", 0.9858, 0.6019, 0.9021], ["O", 0.85, 0.3391, 0.7155], ["O", 0.4944, 0.0037, 0.9618], ["Sc", 0.8781, 0.8846, 0.8146], ["O", 0.1714, 0.813, 0.6623], ["O", 0.669, 0.835, 0.6647], ["Ca", 0.4551, 0.6418, 0.9319], ["O", 0.8369, 0.6752, 0.9594], ["O", 0.067, 0.9267, 0.8368], ["O", 0.3408, 0.1743, 0.962], ["O", 0.6781, 0.9886, 0.7158], ["O", 0.0152, 0.6761, 0.7176], ["O", 0.8351, 0.0132, 0.9152], ["O", 0.0048, 0.993, 0.6643], ["Sc", 0.8271, 0.4667, 0.9322], ["Sc", 0.9082, 0.4099, 0.8694], ["Sc", 0.0088, 0.3115, 0.6967], ["O", 0.3376, 0.8217, 0.7161], ["O", 0.2642, 0.6069, 0.897], ["Sc", 0.6502, 0.6578, 0.7497], ["O", 0.0004, 0.4966, 0.6656], ["Ca", 0.7195, 0.9352, 0.8706], ["O", 0.5736, 0.1934, 0.7284], ["O", 0.3459, 0.1694, 0.6651], ["O", 0.8814, 0.4715, 0.787], ["O", 0.9259, 0.5915, 0.8429], ["Sc", 0.7477, 0.3287, 0.753], ["Sc", 0.3094, 0.8324, 0.7603], ["O", 0.4942, 0.4867, 0.6649], ["Sc", 0.2616, 0.9855, 0.8129], ["Sc", 0.9831, 0.786, 0.7503], ["O", 0.8705, 0.319, 0.911], ["Sc", 0.1618, 0.6659, 0.9324], ["O", 0.0123, 0.9072, 0.8976], ["O", 0.15, 0.3354, 0.9618], ["O", 0.7268, 0.74, 0.8469], ["O", 0.4312, 0.0768, 0.8421], ["Sc", 0.3007, 0.5018, 0.7543], ["O", 0.0582, 0.4175, 0.8387], ["O", 0.4389, 0.1675, 0.9063], ["Ca", 0.1858, 0.9843, 0.6909], ["O", 0.1439, 0.9797, 0.7398], ["Sc", 0.3616, 0.352, 0.8111], ["O", 0.832, 0.6599, 0.6645], ["Sc", 0.7752, 0.5389, 0.8121], ["O", 0.9107, 0.0709, 0.841], ["O", 0.6693, 0.4419, 0.8973], ["O", 0.3143, 0.6719, 0.9627], ["Sc", 0.3383, 0.4831, 0.6899], ["O", 0.4347, 0.9881, 0.7866], ["Sc", 0.6657, 0.1573, 0.693], ["O", 0.5139, 0.9938, 0.6654], ["O", 0.9671, 0.0522, 0.783], ["O", 0.9984, 0.5126, 0.9618], ["O", 0.2934, 0.1648, 0.7899], ["O", 0.6649, 0.8379, 0.7822], ["Sc", 0.7927, 0.0126, 0.7561], ["O", 0.4318, 0.4631, 0.8994], ["Sc", 0.5068, 0.8229, 0.6945], ["Sc", 0.661, 0.9934, 0.9387], ["O", 0.824, 0.8359, 0.73], ["O", 0.7795, 0.1676, 0.7839], ["O", 0.8173, 0.1597, 0.9643], ["O", 0.5334, 0.8774, 0.8381], ["O", 0.4156, 0.5516, 0.8416], ["Sc", 0.0602, 0.7748, 0.8723], ["O", 0.1644, 0.3377, 0.6643], ["O", 0.4818, 0.6451, 0.7221], ["O", 0.3008, 0.6601, 0.7839], ["O", 0.1712, 0.8348, 0.9616], ["O", 0.8436, 0.1611, 0.6659], ["Sc", 0.586, 0.5485, 0.8663], ["O", 0.6561, 0.3453, 0.9611], ["O", 0.1297, 0.7878, 0.7837], ["O", 0.4817, 0.5356, 0.7808], ["Ca", 0.4926, 0.3208, 0.7028], ["Sc", 0.9793, 0.233, 0.8089], ["Sc", 0.0746, 0.0888, 0.8691], ["O", 0.1015, 0.254, 0.8956], ["Sc", 0.0938, 0.6084, 0.8117], ["O", 0.006, 0.0186, 0.9632], ["Sc", 0.1681, 0.6665, 0.6924], ["Sc", 0.8901, 0.8686, 0.9353], ["O", 0.4957, 0.4966, 0.9625], ["Sc", 0.3323, 0.0084, 0.9366], ["Sc", 0.8458, 0.962, 0.6926]]}, "definitions": "The barrier for holes is the channel's valence edge less the insulator's, and that for electrons is the insulator's conduction edge less the channel's. By our own rule, the glass's valence edge passes over one filled level for every 20 anions, which in oxides usually puts it 0.2 to 0.7 eV under the highest, and with nitrogen can put it further. Its conduction edge passes over up to as many empty levels that are spread over fewer than ten atoms.", "run_times": ["r²SCAN and HSE06 on the channel's crystal (8 atoms): 8 s on 16 vCPUs (Intel Xeon).", "melt, quench and vibrations of the glass with PET-MAD, 6 runs (108 atoms): 1,963 to 2,852 s each on 4 vCPUs (AMD EPYC).", "r²SCAN relaxation of the glass in the DFT code, 6 runs (108 atoms): 158 to 622 s each on 16 vCPUs (AMD EPYC, Intel Xeon).", "levels of the glass in the DFT code, once with HSE06 and twice with dielectric-dependent PBE0, 6 runs (108 atoms): 505 to 975 s each on 16 vCPUs (AMD EPYC, Intel Xeon).", "melt and quench of the insulator on the channel with PET-MAD, 10 runs (278 atoms): 861 to 1,828 s each on 16 vCPUs (AMD EPYC, Intel Xeon).", "r²SCAN relaxation of the stack in the DFT code, 10 runs (374 atoms): 223 to 582 s each on 16 vCPUs (Intel Xeon)."]}